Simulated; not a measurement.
{"property": "core-level binding energies and their shifts (XPS)", "molecule": "CF4", "molecule_name": "carbon tetrafluoride", "structure_from": "One conformer of a single free molecule, which r²SCAN+rVV10 in our DFT code relaxed from the learned potential OrbMol's. Some such vapours are largely dimers, and some of these compounds may never have been made.", "series": ["Core levels of the fluoromethanes, as free molecules, changing the number of F", "Core levels of the fluorocarbons, as free molecules, changing the carbon frame", "Core levels of CFx, as free molecules, changing the number of F", "Core levels of compounds of C, as free molecules, changing the ligands", "Core levels of the compounds MF4, as free molecules, changing the central atom M"], "definition": "A binding energy is the energy that takes one electron out of that atom's core shell, with the other electrons relaxed and the nuclei held, as in the main line of an X-ray photoelectron spectrum (XPS). It counts from the vacuum level. A shift is this line less the other, so that a positive one is a higher binding energy. Its initial-state part is the change in the depth of the shell's Kohn–Sham level without a hole, and its final-state part is the rest, which is negative where the hole is better screened. Satellites, multiplets and vibrations are left out.", "method": "Plane-wave PAW DFT in VASP 6.6.1, in r²SCAN, HSE06, RPBE and PBEsol, all on that one structure, with a cutoff of 450 eV, real-space projectors, Gaussian smearing of 0.05 eV and a cube 13 Å wide, with the Coulomb kernel cut off. The PAW files are C and F. Each energy is the difference of two self-consistent total energies, with and without the hole (ΔSCF). The hole is spherical and has no spin, and the rest of the core is frozen. The runs have no spin. The electron leaves the molecule. With a hole the bands' fillings are held, with few or no empty bands, so VASP's warnings of too few bands and of their order are expected. The energy is minimised until a step gains under 3 meV, or for at most 40 steps (twice, if those still gain over 30), in PBEsol from the ground state's orbitals, and then in each other functional from the last one's. That aims at the state which grows out of the ground state, though where the hole pulls an empty level down, electrons can drift into it. Charges are Bader's, from critic2, and count the hole's own. They're only a rough guide to a shift, since a hole makes its atom's basin swell, and the border between two atoms of one element moves easily.", "scale": "The calculation gives only differences, so each functional is made to match one measured line of each element, which no shift depends on: C 1s at 290.84 eV in CH4 gas (as given by Wang and Chong, 2025); F 1s at 694.31 eV in HF gas (as given by Beach, 1985).", "known_errors": "Our lab check was on free molecules. r²SCAN missed 90 measured shifts between two gases or two atoms of one by 0.14 eV on average, or 7% of their mean size (HSE06 by 0.16 eV, RPBE by 0.21 eV and PBEsol by 0.17 eV), and by 0.8 at most, and had the right sign in 86 of the 86 of 0.2 eV or more. That met our own marks. On the molecules by which we chose the PAW files, r²SCAN's shifts differed on average from those of all-electron PySCF, whose whole core relaxes, by 0.05 eV for C (1%; 10 molecules; 0.03 eV in the final-state part alone) and 0.03 eV for F (3%; 8 molecules; 0.01 eV in the final-state part alone). A line also depends on its structure: bonds 0.02 Å shorter moved one molecule's Hf 4f by 0.22 eV.", "second_code": "PySCF repeated the shifts on the same structures, also with a spherical hole that has no spin, but always in the line's own shell, and with the whole core relaxed. Its r²SCAN has all electrons, scalar relativity (X2C), and Dyall's triple-zeta basis, with its core functions on the hole's atom. That missed 84 of our check's measured shifts by 0.14 eV on average, or 7%, where VASP's r²SCAN missed them by 0.13. Its CCSD(T) correlates the valence of a Hartree–Fock state, in which our own script holds the hole as a fixed potential. It has no relativity, and def2-TZVP, which is uncontracted on the hole's atom. That missed 59 of our check's measured shifts by 0.07 eV on average, or 3%, where VASP's r²SCAN missed them by 0.10.", "lines": [{"line": "C 1s", "atom": "C1", "which_is": "C bonded to 4 F", "atoms_like_it_with_itself": 1, "bond_lengths_ang": {"F": [1.32, 1.32, 1.32, 1.32]}, "binding_energy_eV": {"HSE06": 301.98, "RPBE": 301.22, "PBEsol": 301.4}, "shifts": [{"from": "free CH4's C bonded to 4 H", "eV": {"HSE06": 11.14, "RPBE": 10.38, "PBEsol": 10.56}, "initial-state_part_in_r²SCAN_eV": 10.13, "final-state_part_in_r²SCAN_eV": 0.75}], "that_shift_in_PySCF": {"eV": {"r²SCAN": 10.72, "CCSD(T)": 11.08}}, "in_r²SCAN": {"bader_charge_without_and_with_the_hole_e": [2.62, 1.56]}}, {"line": "F 1s", "atom": "F2", "which_is": "F bonded to C", "atoms_like_it_with_itself": 4, "bond_lengths_ang": {"C": [1.32]}, "binding_energy_eV": {"r²SCAN": 695.39, "HSE06": 695.42, "RPBE": 695.15, "PBEsol": 695.33}, "shifts": [{"from": "free HF's F bonded to H", "eV": {"r²SCAN": 1.08, "HSE06": 1.11, "RPBE": 0.84, "PBEsol": 1.02}, "initial-state_part_in_r²SCAN_eV": 1.99, "final-state_part_in_r²SCAN_eV": -0.91}], "that_shift_in_PySCF": {"eV": {"r²SCAN": 1.05, "CCSD(T)": 1.21}}, "in_r²SCAN": {"bader_charge_without_and_with_the_hole_e": [-0.66, 0.09]}}], "agreement_of_the_functionals": {"shifts_whose_sign_they_agree_on": 2, "shifts_whose_sign_they_disagree_on": 0, "their_mean_span": "0.51 eV, or 9% of the shifts' mean size"}, "structure": {"about": "In Å. The atoms with lines are numbered.", "atoms": ["C1 0.00 0.00 0.00", "F2 -0.90 0.34 -0.91", "F 0.03 0.92 0.95", "F -0.32 -1.17 0.53", "F 1.19 -0.09 -0.57"]}, "run_times": ["a molecule's ground state and core hole in PySCF, in r²SCAN, 2 runs (5 atoms): 33 to 41 s each on 16 vCPUs (AMD EPYC, Intel Xeon).", "a molecule's ground state and core hole in PySCF, in CCSD(T), 2 runs (5 atoms): 171 to 199 s each on 16 vCPUs (AMD EPYC, Intel Xeon)."]}